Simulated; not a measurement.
{"formula": "Mg2Pt9Ga", "space_group": "P4/mmm", "property": "orbital make-up of the electronic states", "method": {"name": "r²SCAN, with Löwdin's projections of the states", "program": "our DFT code", "known_error": "In our tests on 61 crystals, our DFT code and VASP agreed within 0.05 eV on a centre and 1 point on a share nine times in ten, but another choice of orbitals often changes a share by 10 to 60% of itself, and typically moves a centre by 0.1 eV, or by 0.3 for an early metal's d and 0.7 for a metal's p."}, "notes": ["Our DFT code projects the states on free atoms' orbitals, made orthogonal by Löwdin's method, and our own script averages over energy, so counts and shares are approximate.", "A shell's centre is the mean energy of the middle 80% of its filled states, over all its element's atoms, and its marks are the means around their 10% and 90% points. Its count includes its share of the bonds, so a formally empty shell has one too.", "Energies are from the Fermi level, and states are counted down to −12 eV, or −17 for Ga 4s and Ga 4p. A shell may have gaps between its marks, so its centre is a mean and needn't be a level. Weight in a distant band can pull a mark far out, and the centre too.", "Densities of states are of both spins, and are converged to about 5%, except beside narrow peaks and in dips. Those at the Fermi level are averaged over about 0.1 eV, so beside a steep edge they take in its tail.", "The rest of the states lies in shells that aren't named, such as most elements' outer s, or in no orbital, as between the atoms. Most metals' empty p shells aren't projected on, so their neighbours' counts and shares take in part of that weight.", "These states are calculated without spin–orbit coupling, which would split Pt 5d."], "values": {"filled_shells": {"Pt 5d": {"electrons_per_atom": 9.0, "centre_eV": -3.37, "lower_mark_eV": -5.8, "upper_mark_eV": -1.1}, "Ga 4s": {"electrons_per_atom": 1.3, "centre_eV": -6.7, "lower_mark_eV": -9.8, "upper_mark_eV": -0.6}, "Ga 4p": {"electrons_per_atom": 2.2, "centre_eV": -4.97, "lower_mark_eV": -7.8, "upper_mark_eV": -1.5}}, "states_at_the_fermi_level_per_eV_per_atom": 0.79, "mean_states_per_eV_per_atom_in_ranges_from_the_fermi_level": {"−1.5 to 0 eV": 0.85, "−0.3 to 0 eV": 0.75, "0 to 0.3 eV": 0.76, "0 to 1.5 eV": 0.31}, "shares_at_the_fermi_level_percent": {"Pt 5d": 81, "Ga 4p": 2, "Ga 4s": 1, "the rest": 17}, "states_at_the_fermi_level_per_eV_per_atom_of_its_element": {"Pt 5d": 0.85, "Ga 4s": 0.12, "Ga 4p": 0.15}}, "structure": {"cell": {"a": 3.922, "c": 11.762}, "sites": [["Mg", "2g", 0, 0, 0.3327], ["Pt", "1c", 0.5, 0.5, 0], ["Pt", "2e", 0, 0.5, 0.5], ["Pt", "2h", 0.5, 0.5, 0.3326], ["Pt", "4i", 0, 0.5, 0.1647], ["Ga", "1a", 0, 0, 0]], "relaxed_in": "r²SCAN", "starting_structure": "a calculated one from the Alexandria database"}, "ground_state": {"method": "r²SCAN", "program": "our DFT code", "energy_above_hull_meV_per_atom": 7, "magnetic_order": "none"}, "notes_on_the_results": {"notes": ["Within 1.5 eV of the Fermi level the density of states, per eV and atom and averaged over about 0.1 eV, is highest (1.69) at the lower end of that range. Within 1.5 eV of the Fermi level it is lowest (0.077) at +1.20 eV."]}, "run_times": {"this_property": ["Our DFT code, r²SCAN single point with density of states (12 atoms, 243 k-points, 1,734-point k-mesh for the density of states): 19 s on 16 vCPUs (AMD EPYC)."]}}